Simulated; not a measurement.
{"series": "Bi in place of P at the dislocations of InP", "what_changes": "the dislocation", "about": "These values are gathered from the members' own records, and the series may have further members that aren't given here. A pair of members is compared in the methods that have both. The methods disagree on it if two put it in opposite orders, each by more than any stated margin, and it's otherwise too close to tell if one is within that margin. Signs are counted likewise. A percentage is null where the mean size is within the margin. Agreement between methods doesn't show that they're right.", "quantities": [{"quantity": "the binding energy at the best place found, with the Fermi level at mid-gap unless a note says otherwise, in eV (positive for attraction)", "methods_and_checks": ["Plane-wave PAW DFT, on periodic arrays of dislocations 1 to 4 nm apart. r²SCAN relaxed the structures, and the other methods are single points. This kind of calculation missed its small check against measurements. In Si, r²SCAN binds neutral O 44% and neutral B 90% more strongly than measured, and neutral Au 53% more weakly, though measurements average over sites. A weaker check of sites, mostly against images of nitride alloys, passed with 9 of 10: in eight cases in GaN, AlN and diamond (four from one experiment) r²SCAN puts the solute on the observed side of the core, as its size alone would, and in GaN it picks the dislocation that gathers more Al, but not the one that gathers more Mg. Binding energies in other hosts, and the charge levels, are unchecked."], "members": [{"member": "30° Shockley partial (In core)", "note": "Its Fermi level is 65% of the way up the gap.", "r²SCAN": 0.43, "HSE06": 0.43, "dielectric-dependent r²SCAN hybrid": 0.43}, {"member": "30° Shockley partial (P core)", "r²SCAN": 0.35, "HSE06": 0.36, "dielectric-dependent r²SCAN hybrid": 0.36}, {"member": "90° Shockley partial (In core; double period)", "note": "Its charge is +2 at the core and 0 in the perfect crystal. Its Fermi level is 64% of the way up the gap. Its record lists other doubts."}, {"member": "90° Shockley partial (P core; double period)", "r²SCAN": 0.54, "HSE06": 0.53, "dielectric-dependent r²SCAN hybrid": 0.54}, {"member": "perfect 60° dislocation (In core)", "HSE06": 0.97, "dielectric-dependent r²SCAN hybrid": 0.99}, {"member": "perfect 60° dislocation (P core)", "note": "Its charge is +2 at the core and 0 in the perfect crystal. Its Fermi level is 63% of the way up the gap. Its record lists doubts.", "dielectric-dependent r²SCAN hybrid": 0.5}, {"member": "Lomer edge dislocation (In core)", "note": "Its record lists doubts.", "r²SCAN": 1.3, "HSE06": 1.3, "dielectric-dependent r²SCAN hybrid": 1.32}, {"member": "Lomer edge dislocation (P core)", "note": "Its record lists doubts.", "r²SCAN": 0.6, "HSE06": 0.61, "dielectric-dependent r²SCAN hybrid": 0.62}, {"member": "perfect screw dislocation (glide set)", "r²SCAN": 0.42, "HSE06": 0.42, "dielectric-dependent r²SCAN hybrid": 0.43}]}]}